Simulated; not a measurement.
{"formula": "CsRbAgF4", "space_group": "Cmcm", "property": "plasma frequency and Fermi velocity", "method": {"name": "r²SCAN", "program": "The DFT code and BoltzTraP2 26.3.1", "known_error": "In our tests on 28 metals, its plasma frequencies missed the measured ones by 13% in the median and were mostly too high, most of all in the magnets Fe and FeSn, at 1.7 and 2.6 times the measured."}, "notes": ["These are the figures of the magnetic order that is given, and can change much with that order.", "The remaining notes are on the crystal's structure and ground state.", "Without a U, r²SCAN can turn an insulating oxide or halide with moments into a metal.", "r²SCAN can give a metal moments that are too large, or that the real one lacks, and can choose the wrong order."], "caution": "Some of these results are doubtful; see the notes after them.", "values": {"plasma_frequency_eV": null, "rms_fermi_velocity_1e5_m_per_s": null, "resistivity_times_mean_free_path_1e-16_ohm_m2": null, "spin_polarisation_of_current_percent": null}, "structure": {"cell": {"a": 6.307, "b": 14.043, "c": 6.315}, "sites": [["Cs", "4c", 0, 0.1029, 0.25], ["Rb", "4c", 0, 0.3872, 0.25], ["Ag", "4c", 0, 0.7458, 0.25], ["F", "4c", 0, 0.5922, 0.25], ["F", "4c", 0, 0.8976, 0.25], ["F", "8d", 0.25, 0.25, 0]], "relaxed_in": "r²SCAN", "starting_structure": "a calculated one from the Alexandria database"}, "ground_state": {"method": "r²SCAN", "program": "dft", "energy_above_hull_meV_per_atom": 13, "magnetic_order": "ferromagnetic", "kind_of_order_is_decided_in_this_method": false}, "notes_on_the_results": {"notes": ["The sums over the Fermi surface are at 300 K, without spin–orbit coupling. The plasma frequency is Drude's, unscreened. All electrons are taken to have one mean free path λ, which isn't calculated. Correlations that make electrons heavier are left out. The figures below failed a check, so they are only a guide, and aren't given as values.", "The plasma frequency is 1.83 eV along a, 1.83 along c and 0.27 along b, with a root mean square of 1.50. The root-mean-square velocity is 3.87 × 10⁵ m/s.", "The resistivity times λ is 62.9 × 10⁻¹⁶ Ω m² along a, 63.5 along c and 1600 along b, with a harmonic mean of 92.9. A product of over 999 isn't given as a value, since it is only rough, and the k-mesh's noise can make it far too low.", "The mean plasma frequency is 0.07 eV for the majority spin and 1.50 eV for the minority spin, which add in squares. In these sums the two spins have 0.00 and 0.11 states per eV and atom. With one relaxation time, the current's spin polarisation is 100%, in favour of the minority spin.", "These figures aren't quite converged: between the two densest k-meshes that were used, the lowest, the middle and the highest plasma frequency differ by 0.00, 0.07 and 0.09 eV, and their root mean square by 4%.", "These figures fail our check of the slopes at some points, where the interpolated ones are about 8% too shallow.", "The remaining notes are on the crystal's structure and ground state.", "The magnetic order is undecided, since the lowest states are too close to rank with confidence."]}, "run_times": {"this_property": ["r²SCAN single point with band energies, 49 runs (14 atoms, 384 k-points, spin-polarised): from 19 s (bands at 62 k-points) to 2.2 min (bands at 575 k-points) on 16 vCPUs, summing to 56 min.", "BoltzTraP2, band interpolation and Boltzmann transport, 5 runs (14 atoms, 6 bands): from 2 s (62 irreducible k-points) to 27 s (2,240 irreducible k-points) on 4 vCPUs (AMD EPYC), summing to 40 s.", "BoltzTraP2, band interpolation and Boltzmann transport, 2 runs (14 atoms, 6 bands): 2.1 min (6,380 irreducible k-points) and 11 min (13,239 irreducible k-points) on 32 vCPUs (Intel Xeon).", "Together these used 22 vCPU-hours."]}}